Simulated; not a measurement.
{"formula": "Ir3Cu", "space_group": "C2/m", "property": "Bader charges", "method": {"name": "r²SCAN, with Bader's analysis of the density", "program": "our DFT code", "known_error": "In our tests on over 100 crystals, our DFT code's and VASP's mean charges of an element differed by 0.01 e in the median, and by about 0.3 e at most, in perchlorates, where our DFT code's match a calculation with all the electrons."}, "notes": ["Sites are numbered by element in the order of the structure's list, and are given only where an element's atoms differ by 0.05 e or more.", "A Bader charge is not an oxidation state: in a salt it's usually smaller, and in an alloy it also counts how the atoms share the space.", "Our own script averages the atoms' charges, and gives any maximum of the density on a bond between two like atoms of a non-metal or metalloid to those atoms.", "Electrons between the atoms, as in an electride, count as an atom's unless the density has a maximum there.", "The values leave out spin–orbit coupling."], "values": {"mean_charges_e": {"Ir": -0.12, "Cu": 0.36}, "charges_of_unlike_sites_e": {"Ir1": -0.08, "Ir2": -0.14}, "mean_basin_volumes_Å3": {"Ir": 14.9, "Cu": 9.9}}, "structure": {"cell": {"a": 8.834, "b": 2.711, "c": 4.636, "beta": 99.97}, "sites": [["Ir", "2a", 0, 0, 0], ["Ir", "4i", 0.2525, 0, 0.7478], ["Cu", "2d", 0, 0.5, 0.5]], "relaxed_in": "r²SCAN", "starting_structure": "a calculated one from the Alexandria database"}, "ground_state": {"method": "r²SCAN", "program": "our DFT code", "energy_above_hull_meV_per_atom": 55, "magnetic_order": "none"}, "run_times": {"this_property": ["Our DFT code, r²SCAN single point with Bader charges (4 atoms, 3,960 k-points): 29 s on 16 vCPUs (Intel Xeon)."]}}